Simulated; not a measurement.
{"formula": "AgCu2PdCl8", "space_group": "P2/m", "property": "orbital make-up of the electronic states", "method": {"name": "r²SCAN+U+rVV10 (U = 3 eV on Cu), with Löwdin's projections of the states", "program": "our DFT code", "known_error": "In our tests on eleven compounds of Cr to Ni, VASP's U, which acts on other orbitals than our DFT code's, gave the d states 1 to 9 points more of the valence edge, in one made the lowest empty state another band's, and moved the d states' centre up by up to 0.4 eV and the anion's p down by up to 0.6 in the five where those were compared, while another choice of orbitals often changes a share by 10 to 60% of itself."}, "notes": ["Our DFT code projects the states on free atoms' orbitals, made orthogonal by Löwdin's method, and our own script averages over energy, so counts and shares are approximate.", "A shell's centre is the mean energy of the middle 80% of its filled states, over all its element's atoms, and its marks are the means around their 10% and 90% points. Its count includes its share of the bonds, so a formally empty shell has one too.", "Energies are from the valence-band top, and states are counted down to −12 eV, or −17 for Cl 3p. A shell may have gaps between its marks, so its centre is a mean and needn't be a level. Weight in a distant band can pull a mark far out, and the centre too.", "The U lowers the filled states of the shell that it acts on and raises the empty ones, so these figures depend on its size.", "The shares of the highest filled and the lowest empty state are means over any states that are degenerate with them. Those within 0.3 eV can differ, since a flatter band nearby can outweigh that state.", "The rest of the states lies in shells that aren't named, such as most elements' outer s, or in no orbital, as between the atoms. Most metals' empty p shells aren't projected on, so their neighbours' counts and shares take in part of that weight.", "The remaining notes are on the crystal's structure and ground state.", "r²SCAN+U+rVV10 can choose the wrong magnetic order, or give one to a crystal that really has none.", "Where Cu is beyond divalent, the gap and the moments can be false: r²SCAN with a U gave both to LaCuO₃, whose films are paramagnetic metals (Wang et al., arXiv:2504.07369, 2025)."], "caution": "The crystal's structure or ground state is in some doubt; see the notes after the results.", "values": {"filled_shells": {"Ag 4d": {"electrons_per_atom": 9.5, "centre_eV": -3.77, "lower_mark_eV": -5.5, "upper_mark_eV": -1.8}, "Cu 3d": {"electrons_per_atom": 9.4, "centre_eV": -3.89, "lower_mark_eV": -5.6, "upper_mark_eV": -2.1}, "Pd 4d": {"electrons_per_atom": 8.7, "centre_eV": -2.02, "lower_mark_eV": -5.1, "upper_mark_eV": -0.4}, "Cl 3p": {"electrons_per_atom": 5.4, "centre_eV": -3.04, "lower_mark_eV": -5.4, "upper_mark_eV": -1.1}}, "shares_within_0.3_eV_of_the_valence_band_top_percent": {"Pd 4d": 54, "Cl 3p": 35, "Cu 3d": 5, "Ag 4d": 1, "the rest": 5}, "shares_within_0.3_eV_of_the_conduction_band_bottom_percent": {"Cl 3p": 62, "Ag 4d": 35, "Cu 3d": 1, "Pd 4d": 1, "the rest": 2}, "shares_of_the_highest_filled_state_percent": {"Pd 4d": 49, "Cl 3p": 45, "Cu 3d": 3, "Ag 4d": 1, "the rest": 3}, "shares_of_the_lowest_empty_state_percent": {"Cl 3p": 60, "Ag 4d": 37, "the rest": 2}}, "structure": {"cell": {"a": 5.928, "b": 6.76, "c": 6.785, "beta": 88.96}, "sites": [["Ag", "1a", 0, 0, 0], ["Cu", "2l", 0.5, 0.2516, 0.5], ["Pd", "1b", 0, 0.5, 0], ["Cl", "2m", 0.2842, 0, 0.3746], ["Cl", "2n", 0.2828, 0.5, 0.3776], ["Cl", "4o", 0.2404, 0.2628, 0.8688]], "relaxed_in": "r²SCAN+U+rVV10 (U = 3 eV on Cu)", "starting_structure": "a calculated one from the Alexandria database"}, "ground_state": {"method": "r²SCAN+U+rVV10", "program": "our DFT code", "energy_above_hull_meV_per_atom": 48, "magnetic_order": "antiferromagnetic", "kind_of_order_is_decided_in_this_method": false}, "notes_on_the_results": {"notes": ["The remaining notes are on the crystal's structure and ground state.", "The crystal's relaxation moved far from the starting structure.", "The magnetic order is undecided, since the lowest states are too close to rank with confidence.", "The electrons with a U may settle in several states, and this is the lowest that a search found in this cell.", "The crystal has moments on Ag, which has no U, and in our tests on such compounds so narrow a gap in r²SCAN+U+rVV10 was typically a seventh of HSE06's."]}, "run_times": {"this_property": ["Our DFT code, r²SCAN+U+rVV10 single point with density of states (24 atoms, 108 k-points, 320-point k-mesh for the density of states, spin-polarised): 6.3 min on 16 vCPUs (Intel Xeon)."]}}